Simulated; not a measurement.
{"formula": "SrCaMo2O8", "space_group": "I-4m2", "property": "lattice thermal conductivity", "of": {"temperature_K": 300}, "method": {"name": "the phonons' Boltzmann equation with three-phonon, four-phonon and isotope scattering, and wave-like tunnelling between branches, on forces from r²SCAN", "program": "The DFT code, phono3py 4.13 and FourPhonon 1.3, with our own scripts for the force constants", "known_error": "In our tests near 300 K, some in PBEsol, crystals that were too anharmonic for this method or had imaginary modes came out at 0.3 to 4 times the measured value."}, "notes": ["Sr and Ca are ordered here on sites with like surroundings, over which a real sample may mix them at random. The conductivity is the ordered model's. Scattering by disorder is left out, so the disordered alloy's may be several times lower, above all where it mixes unlike masses.", "An element's sites are numbered in the order in which the structure lists them.", "Wavevectors q are in the reciprocal axes of the conventional cell.", "The remaining notes are on the crystal's structure and ground state.", "In a wide-gap oxide of Ti, V, Nb, Ta, Mo or W, the gap in r²SCAN is typically 0 to 15% below the measured edge of absorption, by our tests."], "caution": "Some of these results are doubtful; see the notes after them.", "values": {"conductivity_W_per_m_K": null}, "structure": {"cell": {"a": 7.53, "c": 6.707}, "sites": [["Sr", "2a", 0, 0, 0], ["Ca", "2c", 0, 0.5, 0.25], ["Mo", "2b", 0, 0, 0.5], ["Mo", "2d", 0, 0.5, 0.75], ["O", "8i", 0.187, 0, 0.6598], ["O", "8i", 0.3184, 0, 0.084]], "relaxed_in": "r²SCAN", "starting_structure": "a calculated one from the Alexandria database"}, "ground_state": {"method": "r²SCAN", "program": "dft", "energy_above_hull_meV_per_atom": 51, "magnetic_order": "none"}, "notes_on_the_results": {"notes": ["The conductivity isn't settled, since the calculation gives its phonons a mean width of 10.4% of their frequencies, which is too wide for the method, whose limit is 8%. That width may be the method's error, since the crystal has stiff bonds, with phonons up to 951 cm⁻¹, and where such bonds swing, as in a molecular ion, this method can overstate four-phonon scattering. Without four-phonon scattering, whose calculated rates are unsure once they are so high, the mean width would be 5.4%. The fitted force constants give no imaginary phonon.", "The solution itself came to 1.51 W/(m K), as a mean over directions. That and the figures below may be far off, and count as no values. In our tests, crystals that were too anharmonic mostly came out at 0.4 to 0.9 times their measured conductivities, but CuI at 4 times. The force constants were fitted to the forces in 118 randomly displaced supercells, with Born charges found by perturbation theory with r²SCAN.", "By direction, the solution came to 1.63 W/(m K) in the plane of a and b, and 1.27 along c.", "The heat capacity is 2.00 MJ/(m³ K). In displacements as large as classical thermal motion's, the cubic forces are 14% of the harmonic ones. The strongest bonds set that figure, which says little of a loosely held atom. Over all the modes, most of which carry little heat, the phonons' widths are on average 10.4% of their frequencies, and would be 5.4% without four-phonon scattering. Four-phonon collisions make 30% of the scattering of those that carry the heat.", "Half of the heat is carried by phonons below 48 cm⁻¹, and nine tenths below 187, in a spectrum that reaches 951 and whose widest gap runs from 419 to 823. Half is carried by free paths of over 8.0 nm, in modes that hold 1.1% of the heat capacity. Half is carried by phonons that are faster than 2.5 km/s, and half by those that live longer than 2.6 ps. These medians follow whichever modes still carry the heat, so more scattering can raise them.", "By frequency, in steps of 50 cm⁻¹ from zero, the shares of the heat are 55, 22, 11, 3, 2, 1 and 3%, with 3% above 350. By branch, counted from the lowest at each wavevector, the first 6 carry 33, 28, 11, 2, 1 and 2%, and the other 30 together 23%.", "These are the 8 modes with the largest shares of the heat on this mesh of 686 wavevectors, each with its number of equivalent wavevectors, its frequency, speed and lifetime, and their joint share: branch 2 at q = (1/7, 0, 0), ×4, 16 cm⁻¹, 2.5 km/s, 41 ps, 5.5%; branch 3 at q = (1/7, 0, 0), ×4, 37 cm⁻¹, 5.5 km/s, 5.9 ps, 3.7%; branch 2 at q = (2/7, 1/7, 0), ×8, 38 cm⁻¹, 4.4 km/s, 5.2 ps, 2.9%; branch 2 at q = (1/7, 0, 1/7), ×8, 34 cm⁻¹, 3.5 km/s, 5.8 ps, 2.7%; branch 1 at q = (2/7, 1/7, 1/7), ×16, 40 cm⁻¹, 3.4 km/s, 4.1 ps, 2.7%; branch 3 at q = (0, 0, 1/7), ×2, 44 cm⁻¹, 6.0 km/s, 5.2 ps, 2.3%; branch 1 at q = (1/7, 0, 1/7), ×8, 19 cm⁻¹, 2.2 km/s, 12 ps, 2.3%; branch 1 at q = (1/7, 0, 0), ×4, 8 cm⁻¹, 1.3 km/s, 64 ps, 2.3%. The modes nearest Γ also stand for the longer waves that the mesh misses, so their shares, and those of the lowest frequencies, depend on the mesh. The four-phonon rates are sampled at random, so the lifetime and share of a mode that is scattered mostly that way can be far off.", "It would be 46% higher without four-phonon scattering, the same with one isotope of each element, and the same by relaxation times, which treat every collision as resisting the flow. Tunnelling between modes gives 30% of it, or 0.45 W/(m K), which is left out of the shares of the heat above. Our own correction for the longest sound waves, which phono3py's mesh samples poorly, gives 8% of the conductivity. In grains of 100 nm, whose walls scatter every phonon, it is 1.35 W/(m K), or 89% as much. That includes 0.45 W/(m K) of tunnelling, which was calculated again with the walls' scattering added to the modes' widths. Of the heat in those grains, tunnelling aside, half is carried below 52 cm⁻¹ and nine tenths below 205, and the lowest three branches carry 67%. With tunnelling, the conductivity within such a grain is 1.45 W/(m K) along a, 1.45 along b and 1.17 along c. Tunnelling isn't calculated again for the mean values without four-phonon scattering and with one isotope of each element, but is held at 0.45 W/(m K).", "By the fitted force constants, the lowest optical mode at Γ is 55 cm⁻¹, moving the atoms mostly perpendicular to c, with 100% of its kinetic energy on O (72% on O2 and 28% on O1); and the lowest mode of the waves that double the cell, at the zone-boundary point q = (0, 0, 1), is 40 cm⁻¹, moving the atoms mostly perpendicular to c, with 44% of its kinetic energy on Mo (27% on Mo2 and 17% on Mo1), 26% on O (16% on O2) and 22% on Sr. Under 40 cm⁻¹ the fit can be off by tens of cm⁻¹, and can hide a weak instability. A mode can be low because its atoms are heavy, so these shares needn't show which atom is held most loosely.", "At 300 K its phonons are strongly damped. Heat then also shifts their frequencies, which is left out, and can change the value by a third or more. The widths and the four-phonon share may be too high, and the conductivity too low, since the crystal has stiff bonds, with phonons up to 951 cm⁻¹, and where such bonds swing, as in a molecular ion, this method can overstate four-phonon scattering.", "A separate calculation of its harmonic spectrum, by frozen waves, found no imaginary mode at its own wavevectors."]}, "run_times": {"this_property": ["Drawing of randomly displaced supercells: 1 s on 4 vCPUs (AMD EPYC).", "r²SCAN single point, 90 runs: from 11 s (36 atoms, 4 k-points) to 36 s (60 atoms, 4 k-points) on 4 vCPUs (AMD EPYC), summing to 35 min.", "r²SCAN single point, 32 runs: from 9 s (48 atoms, 2×2×2 k-mesh) to 17 s (60 atoms, 2×2×2 k-mesh) on 16 vCPUs (AMD EPYC), summing to 6.1 min.", "r²SCAN DFPT permittivity and Born charges with their ground state (12 atoms, 45 k-points, further k-points of its own for the field's response): 20 s on 4 vCPUs (AMD EPYC).", "phono3py and FourPhonon, phonon Boltzmann transport with three-phonon scattering and randomly sampled four-phonon processes, after a fit of force constants to given forces (12 atoms, 686 three-phonon q-points): 3.6 min on 16 vCPUs (AMD EPYC).", "Together these used 4.9 vCPU-hours."]}}